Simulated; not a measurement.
{"formula": "CsZnF4", "space_group": "C2/c", "property": "band gap", "method": {"name": "HSE06, without phonons or spin–orbit coupling", "program": "dft", "known_error": "We have no test on such magnets, and in our tests on 44 magnetic insulators of 3d metals HSE06 missed the measured gap by 0.7 eV on average."}, "notes": ["Whether the gap is direct is judged in the zone of the magnetic cell, which is twice as large as the crystal's primitive cell and folds its bands.", "The remaining notes are on the crystal's structure and ground state.", "r²SCAN can choose the wrong magnetic order, or give one to a crystal that really has none."], "values": {"band_gap_eV": 1.85, "gap_type": "direct", "least_direct_gap_eV": 1.85, "sizes_of_the_largest_moments_within_atomic_spheres_μB": {"Zn": 0.31, "F": 0.18}}, "structure": {"cell": {"a": 13.642, "b": 5.638, "c": 5.552, "beta": 113.27}, "sites": [["Cs", "4e", 0, 0.238, 0.25], ["Zn", "4c", 0.25, 0.25, 0], ["F", "8f", 0.1039, 0.2769, 0.8488], ["F", "8f", 0.2368, 0.0449, 0.2546]], "relaxed_in": "r²SCAN", "starting_structure": "a calculated one from the Alexandria database"}, "ground_state": {"method": "r²SCAN", "program": "dft", "energy_above_hull_meV_per_atom": 17, "band_gap_eV": 0.7, "magnetic_order": "antiferromagnetic"}, "run_times": {"this_property": ["HSE06 single point with band energies (24 atoms, 18 k-points, bands at 12 k-points, spin-polarised): 50 s on 16 vCPUs (AMD EPYC)."]}}